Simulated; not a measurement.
{"material": "HfO2 with Mg on 6.25% of the cation sites and compensating vacancies on 3.12% of the O sites, as a (111) film at -2% biaxial strain", "wanted": "its permittivity, stiffness and piezoelectric constants", "series": ["HfO2 with n Mg on cation sites and n anion vacancies, in a cell of 32 formula units, as a (111) film at -2% strain: the number n changes", "Fluorite oxides with 2 Mg on cation sites and 2 anion vacancies, in a cell of 32 formula units, as a (111) film at -2% strain: the host changes", "HfO2 with 2 X on cation sites and 2 anion vacancies, in a cell of 32 formula units, as a (111) film at -2% strain: the element X changes", "HfO2 with 2 Mg on cation sites and 2 anion vacancies, in a cell of 32 formula units, as a (111) film: the strain changes"], "method": "Plane-wave PAW DFT in our DFT code, at 0 K, in a neutral periodic cell of 32 formula units, Hf30Mg2O62, with a smooth cutoff centred at 570 eV (510 in HSE06). Structures were searched with the learned potential PET-MAD, and relaxed on the forces of r²SCAN+rVV10. The cations are in one fixed quasi-random arrangement. Vacancies and guest anions are on the lowest sites that a search of each stress-free phase found. The search for the tetragonal phase leans against forms in which Hf and Zr lose their eighth bond, so such a form can lie lower. The film is a bulk cell with no surfaces, whose plane is held at this strain from the same composition's stress-free polar phase (positive is tensile). It can stretch and shear out of that plane. The other phases are clamped to that plane, each in the lowest of the orientations that fit it best. One that wasn't found may last in an orientation that fits less well. Values in r²SCAN, PBEsol and LDA are each relaxed again in that functional, on its own lattice. Gaps are between the last filled and the first empty level on four k-points that include Γ, after a search for lower electronic states, and HSE06's are on the r²SCAN+rVV10 structures. Optical permittivities and Born charges are by perturbation theory, on k-points that our DFT code refines. The ions' harmonic response, the stiffness and the Berry phases are by finite differences on the k-point (¼, ¼, ¼).", "definitions": "Permittivities are relative and at fixed strain, stiffnesses are at fixed field, and piezoelectric constants are the proper ones. All are those of one domain, with no part from moving walls, hopping defects or a change of phase. Axes 1, 2 and 3 are x, y and z, which lie along or near each cell's a, b and c. In the polar phase a is the long axis, and c points along the polarisation as counted from the fluorite structure. The tetragonal phase has a cell like the fluorite's, and its fourfold axis is that of its largest shift, which is usually a. d33f is along the normal of the film, with the plane across it clamped. A mean is a third of the trace. Stiffnesses are the slopes of the stress in the strained state, and C13 is that of σ3. The effective polar frequency is that at which one vibration with all the Born charges' strength would give the ions' part of the permittivity. The shifts are means along axis 3, for a field or a strain along it, and linearity is tested only there. Coordinations are Hoppe's effective ones.", "known_errors": ["Mean errors of r²SCAN+rVV10 against measurements at room temperature, with marks that were set beforehand: monoclinic and polar fluorites' static permittivity, 17% on 4 values (mark 25%); bulk yttria-stabilised zirconia's static permittivity, 21% on 4 values (mark 20%) and 44% on 1 change with doping, which misses; doped tetragonal and cubic films' static permittivity, 41% on 6 values (mark 25%), which misses; yttria-stabilised zirconia's optical permittivity, 9% on 1 value (mark 10%).", "For HfO2 and its alloys alone, the sizes were off by these amounts: static permittivity −31 to +145% (8 values).", "For ZrO2 and its alloys alone, the sizes were off by these amounts: static permittivity −11 to +27% (6 values); optical permittivity +9% (1 value).", "Laboratories differ by up to about half on these permittivities. Stiffnesses, piezoelectric constants, strained films and uncompensated vacancies weren't checked against measurements.", "Against denser k-meshes, in one or two doped cells, the semilocal permittivities, stiffnesses and e33 moved by 0.2% at most, and the shears' e by under 2%, but the one k-point splits tetragonal HfO2's two equal principal values by up to 6%.", "In 16 polar cells VASP, along our DFT code's patterns of shifts, differed on average by 2.9% in the ions' part of ε33, 3.7% in e33 and 0.6% in C33.", "In 3 doped hafnias, the standard deviation between two or three quasi-random arrangements was 0 to 2% in the monoclinic phase's mean static permittivity, 1 to 5% in the polar one's, 18 to 39% in the tetragonal one's and 7 to 43% in e33.", "In 5 doped zirconias, the standard deviation between two or three quasi-random arrangements was 0 to 1% in the monoclinic phase's mean static permittivity, 1 to 10% in the polar one's, 2 to 7% in the tetragonal one's and 3 to 32% in e33."], "doubts": ["Some of these results are doubtful; see the notes after them."], "phases": {"polar orthorhombic (Pca2₁)": {"mean_static_permittivity": {"r²SCAN+rVV10": 20.1, "r²SCAN": 20.6, "PBEsol": 21.4, "LDA": 20.6}, "static_permittivity_normal_to_the_film": {"r²SCAN+rVV10": 21.9, "r²SCAN": 22.6, "PBEsol": 23.4, "LDA": 22.3}, "static_permittivity_11_22_33": {"r²SCAN+rVV10": [17.5, 20.3, 22.5], "r²SCAN": [17.9, 21.0, 22.8], "PBEsol": [18.7, 22.0, 23.6], "LDA": [17.9, 21.1, 22.9]}, "mean_optical_permittivity": {"r²SCAN+rVV10": 4.6, "r²SCAN": 4.57, "PBEsol": 4.99, "LDA": 5.01}, "e33_C_per_m2": {"r²SCAN+rVV10": -1.23, "r²SCAN": -1.09, "PBEsol": -1.19, "LDA": -1.36}, "e31_C_per_m2": {"r²SCAN+rVV10": -0.67, "r²SCAN": -0.86, "PBEsol": -0.65, "LDA": -0.4}, "e32_C_per_m2": {"r²SCAN+rVV10": -1.19, "r²SCAN": -1.16, "PBEsol": -1.15, "LDA": -1.16}, "e15_C_per_m2": {"r²SCAN+rVV10": -0.01, "r²SCAN": -0.06, "PBEsol": -0.01, "LDA": 0.06}, "e24_C_per_m2": {"r²SCAN+rVV10": 0.67, "r²SCAN": 0.66, "PBEsol": 0.71, "LDA": 0.75}, "d33f_pm_per_V": {"r²SCAN+rVV10": -2.71, "r²SCAN": -3.11, "PBEsol": -2.89, "LDA": -2.38}, "C11_C22_C33_GPa": {"r²SCAN+rVV10": [414, 412, 416], "r²SCAN": [401, 410, 417], "PBEsol": [393, 392, 396], "LDA": [421, 411, 410]}, "C23_C13_C12_GPa": {"r²SCAN+rVV10": [145, 134, 172], "r²SCAN": [143, 128, 163], "PBEsol": [140, 131, 164], "LDA": [150, 146, 182]}, "C44_C55_C66_GPa": {"r²SCAN+rVV10": [85, 90, 114], "r²SCAN": [84, 85, 111], "PBEsol": [79, 83, 107], "LDA": [82, 90, 113]}, "gap_eV": {"r²SCAN+rVV10": 4.32, "r²SCAN": 4.39, "PBEsol": 3.88, "LDA": 3.85, "HSE06": 5.48}, "lattice_constants_A": {"r²SCAN+rVV10": [5.172, 4.994, 5.019], "r²SCAN": [5.188, 5.007, 5.034], "PBEsol": [5.172, 4.995, 5.019], "LDA": [5.125, 4.954, 4.975]}, "what_explains_them_in_r²SCAN+rVV10": {"angles_deg": [88.5, 88.5, 88.4], "volume_per_cation_site_A3": 32.38, "density_g_per_cm3": 10.249, "by_element": {"Mg": {"coordination": 5.4, "bond_A": 2.071, "bader_charge_e": 1.77, "mean_born_charge_e": 2.27, "shift_against_O_pm_per_MV_per_cm": 0.74, "shift_against_O_pm_per_percent_of_strain": -0.93}, "Hf": {"coordination": 6.6, "bond_A": 2.112, "bader_charge_e": 2.72, "mean_born_charge_e": 5.13, "shift_against_O_pm_per_MV_per_cm": 0.75, "shift_against_O_pm_per_percent_of_strain": -0.9}, "O": {"coordination": 3.4, "bond_A": 2.109, "bader_charge_e": -1.37, "mean_born_charge_e": -2.56}}, "mean_stress_in_the_plane_GPa": -7.7, "anions'_mean_polar_shift_A": 0.256, "vacancies'_and_guest_anions'_sites": [{"what": "anion vacancy", "bonded_sites": ["Hf", "Hf", "Mg"], "nearest_dopant_A": 2.1, "nearest_vacancy_A": 3.0}, {"what": "anion vacancy", "bonded_sites": ["Hf", "Hf", "Mg"], "nearest_dopant_A": 2.0, "nearest_vacancy_A": 3.0}], "effective_polar_frequency_per_cm": 314, "ions'_part_of_the_permittivity_33": {"linear": 17.9, "between fields of ±1 MV/cm": 17.9}, "with_the_ions_clamped": {"e33_C_per_m2": 0.53, "C33_GPa": 475}, "ions'_part_of_e33_C_per_m2": {"linear": -1.76, "between strains of ±0.5%": -1.77}}}, "tetragonal (P4₂/nmc)": {"orientation": "It has its fourfold axis at about 55° to the film's normal.", "mean_static_permittivity": {"r²SCAN+rVV10": 31.7, "r²SCAN": 35.4, "PBEsol": 40.7}, "static_permittivity_normal_to_the_film": {"r²SCAN+rVV10": 32.5, "r²SCAN": 38.7, "PBEsol": 50.8}, "static_permittivity's_principal_values": {"r²SCAN+rVV10": [17.3, 37.3, 40.5], "r²SCAN": [16.5, 39.1, 50.6], "PBEsol": [17.7, 40.5, 63.9]}, "mean_optical_permittivity": {"r²SCAN+rVV10": 4.52, "r²SCAN": 4.46, "PBEsol": 4.87, "LDA": 4.94}, "gap_eV": {"r²SCAN+rVV10": 4.88, "r²SCAN": 4.87, "PBEsol": 4.33, "LDA": 4.34, "HSE06": 6.08}, "lattice_constants_A": {"r²SCAN+rVV10": [5.216, 5.062, 5.074], "r²SCAN": [5.268, 5.084, 5.1], "PBEsol": [5.231, 5.069, 5.084], "LDA": [5.142, 5.015, 5.028]}, "share_of_Hf_and_Zr_with_eight_bonds_of_those_that_vacancies_allow": {"r²SCAN+rVV10": 0.44, "r²SCAN": 0.36, "PBEsol": 0.36, "LDA": 0.53}, "no_value": {"LDA": "It has a vibration that is unstable or too flat to judge, so nothing is given in which the ions move."}, "what_explains_them_in_r²SCAN+rVV10": {"angles_deg": [87.2, 87.4, 87.2], "volume_per_cation_site_A3": 33.38, "density_g_per_cm3": 9.941, "by_element": {"Mg": {"coordination": 4.9, "bond_A": 2.065, "bader_charge_e": 1.77, "mean_born_charge_e": 2.29, "shift_against_O_pm_per_MV_per_cm": 1.49}, "Hf": {"coordination": 6.4, "bond_A": 2.121, "bader_charge_e": 2.72, "mean_born_charge_e": 5.11, "shift_against_O_pm_per_MV_per_cm": 1.47}, "O": {"coordination": 3.3, "bond_A": 2.119, "bader_charge_e": -1.38, "mean_born_charge_e": -2.55}}, "mean_stress_in_the_plane_GPa": -0.5, "anions'_mean_tetragonal_shift_along_a_b_c_A": [0.3, 0.0, 0.04], "vacancies'_and_guest_anions'_sites": [{"what": "anion vacancy", "bonded_sites": ["Hf", "Hf", "Hf", "Mg"], "nearest_dopant_A": 2.0, "nearest_vacancy_A": 5.6}, {"what": "anion vacancy", "bonded_sites": ["Hf", "Hf", "Hf", "Mg"], "nearest_dopant_A": 2.0, "nearest_vacancy_A": 5.6}], "effective_polar_frequency_per_cm": 233, "ions'_part_of_the_permittivity_33": {"linear": 33.3, "between fields of ±1 MV/cm": 34.5}}}, "monoclinic (P2₁/c)": {"orientation": "It has its long axis (when stress-free) at about 55° to the film's normal, its twofold axis at about 55° to the film's normal and the normal within its acute angle.", "mean_static_permittivity": {"r²SCAN+rVV10": 19.8, "r²SCAN": 20.1, "PBEsol": 20.6, "LDA": 22.3}, "static_permittivity_normal_to_the_film": {"r²SCAN+rVV10": 19.4, "r²SCAN": 19.7, "PBEsol": 20.3, "LDA": 21.7}, "static_permittivity's_principal_values": {"r²SCAN+rVV10": [15.5, 19.7, 24.3], "r²SCAN": [15.6, 19.9, 24.7], "PBEsol": [16.3, 20.4, 25.1], "LDA": [17.0, 20.3, 29.6]}, "mean_optical_permittivity": {"r²SCAN+rVV10": 4.47, "r²SCAN": 4.44, "PBEsol": 4.83, "LDA": 4.88}, "gap_eV": {"r²SCAN+rVV10": 4.46, "r²SCAN": 4.51, "PBEsol": 3.98, "LDA": 3.98, "HSE06": 5.62}, "lattice_constants_A": {"r²SCAN+rVV10": [5.036, 5.282, 5.12], "r²SCAN": [5.049, 5.306, 5.136], "PBEsol": [5.037, 5.286, 5.123], "LDA": [4.994, 5.218, 5.07]}, "what_explains_them_in_r²SCAN+rVV10": {"angles_deg": [84.4, 88.9, 86.7], "volume_per_cation_site_A3": 33.83, "density_g_per_cm3": 9.81, "by_element": {"Mg": {"coordination": 5.2, "bond_A": 2.081, "bader_charge_e": 1.77, "mean_born_charge_e": 2.25, "shift_against_O_pm_per_MV_per_cm": 0.8}, "Hf": {"coordination": 6.4, "bond_A": 2.111, "bader_charge_e": 2.72, "mean_born_charge_e": 5.09, "shift_against_O_pm_per_MV_per_cm": 0.81}, "O": {"coordination": 3.3, "bond_A": 2.113, "bader_charge_e": -1.37, "mean_born_charge_e": -2.54}}, "mean_stress_in_the_plane_GPa": -1.9, "vacancies'_and_guest_anions'_sites": [{"what": "anion vacancy", "bonded_sites": ["Hf", "Hf", "Mg"], "nearest_dopant_A": 2.0, "nearest_vacancy_A": 5.6}, {"what": "anion vacancy", "bonded_sites": ["Hf", "Hf", "Mg"], "nearest_dopant_A": 1.9, "nearest_vacancy_A": 5.6}], "effective_polar_frequency_per_cm": 309, "ions'_part_of_the_permittivity_33": {"linear": 19.6, "between fields of ±1 MV/cm": 19.6}}}}, "changes": {"from": "HfO2 with Mg on 6.25% of the cation sites and compensating vacancies on 3.12% of the O sites, as a (111) film at 0% biaxial strain", "the polar phase's static permittivity normal to the film": {"r²SCAN+rVV10": 0.8, "r²SCAN": 1.1, "PBEsol": 1.0, "LDA": 0.9, "methods_agree_on_the_sign": "yes"}, "the polar phase's e33, in C/m²": {"r²SCAN+rVV10": -0.27, "r²SCAN": -0.22, "PBEsol": -0.26, "LDA": -0.32, "methods_agree_on_the_sign": "yes"}, "the polar phase's d33 with its plane clamped, in pm/V": {"r²SCAN+rVV10": -2.03, "r²SCAN": -2.07, "PBEsol": -2.1, "LDA": -2.09, "methods_agree_on_the_sign": "yes"}, "the tetragonal phase's static permittivity normal to the film, with its fourfold axis at about 55° to the film's normal": {"r²SCAN+rVV10": -3.5, "r²SCAN": -11.5, "PBEsol": 10.5, "methods_agree_on_the_sign": "no", "note": "In at least one method the other case's tetragonal cell is far from its pure phase."}, "the monoclinic phase's static permittivity normal to the film, with its long axis (when stress-free) at about 55° to the film's normal, its twofold axis at about 55° to the film's normal and the normal within its acute angle": {"r²SCAN+rVV10": -1.9, "r²SCAN": -0.9, "PBEsol": -0.8, "LDA": -1.6, "methods_agree_on_the_sign": "yes", "note": "In at least one method the other case's monoclinic cell is far from its pure phase."}}, "r²SCAN+rVV10_structure_of_the_polar_phase": {"cell_A": [[10.343, 0.14, 0.12], [0.144, 9.987, 0.12], [0.144, 0.14, 10.037]], "fractional_positions": {"Mg": "0.9774 0.9587 0.0065; 0.7610 0.5001 0.7401", "Hf": "0.9835 0.9933 0.5027; 0.0102 0.7582 0.7544; 0.0151 0.7578 0.2519; 0.9825 0.4876 0.9973; 0.9796 0.4998 0.5030; 0.0250 0.2797 0.7439; 0.0123 0.2660 0.2685; 0.7467 0.9802 0.7406; 0.7697 0.9898 0.2411; 0.7337 0.7559 0.9935; 0.7317 0.7570 0.4946; 0.7658 0.4900 0.2500; 0.7425 0.2550 0.0017; 0.7346 0.2630 0.5090; 0.4794 0.9928 0.0037; 0.4805 0.9918 0.4993; 0.5155 0.7554 0.7501; 0.5170 0.7595 0.2503; 0.4949 0.4916 0.9994; 0.4861 0.4915 0.4988; 0.5255 0.2624 0.7539; 0.5212 0.2561 0.2528; 0.2567 0.9889 0.7569; 0.2608 0.9859 0.2541; 0.2291 0.7599 0.0011; 0.2314 0.7607 0.5040; 0.2721 0.4986 0.7480; 0.2678 0.4914 0.2441; 0.2529 0.2613 0.9861; 0.2378 0.2601 0.4985", "O": "0.8631 0.8772 0.8695; 0.8770 0.8527 0.6222; 0.8687 0.8595 0.3748; 0.8745 0.8344 0.1260; 0.9339 0.5873 0.8238; 0.8131 0.5906 0.5597; 0.9335 0.5859 0.3152; 0.8130 0.5813 0.0648; 0.8937 0.3252 0.8877; 0.8815 0.3588 0.6290; 0.8687 0.3563 0.3829; 0.8865 0.3517 0.1331; 0.8268 0.0975 0.5893; 0.9347 0.0912 0.3230; 0.8442 0.0919 0.0711; 0.6047 0.8987 0.8713; 0.6262 0.8915 0.6190; 0.6156 0.8967 0.3696; 0.6320 0.8960 0.1199; 0.6853 0.6702 0.8144; 0.5595 0.6634 0.5619; 0.6844 0.6614 0.3158; 0.5654 0.6625 0.0673; 0.6262 0.3894 0.8776; 0.6289 0.3957 0.6248; 0.6197 0.3927 0.3751; 0.6372 0.3917 0.1273; 0.6939 0.1536 0.8257; 0.5721 0.1509 0.5804; 0.6868 0.1569 0.3266; 0.5718 0.1537 0.0745; 0.3639 0.8577 0.8775; 0.3760 0.8558 0.6277; 0.3683 0.8527 0.3780; 0.3793 0.8532 0.1263; 0.4373 0.5871 0.8157; 0.3158 0.5881 0.5647; 0.4342 0.5846 0.3097; 0.3158 0.5837 0.0621; 0.3783 0.3614 0.8722; 0.3839 0.3509 0.6245; 0.3694 0.3546 0.3725; 0.3900 0.3516 0.1210; 0.4150 0.1049 0.8329; 0.3155 0.0922 0.5782; 0.4286 0.0899 0.3212; 0.3034 0.0899 0.0767; 0.1097 0.8899 0.8775; 0.1275 0.8994 0.6284; 0.1165 0.8926 0.3784; 0.1288 0.8946 0.1293; 0.1870 0.6667 0.8146; 0.0632 0.6646 0.5708; 0.1865 0.6598 0.3209; 0.0703 0.6474 0.0753; 0.1324 0.4025 0.8708; 0.1355 0.4010 0.6230; 0.1183 0.3988 0.3740; 0.1331 0.3579 0.1196; 0.1499 0.1479 0.8470; 0.0686 0.1615 0.5773; 0.1793 0.1573 0.3254"}}, "notes_on_the_results": {"doubts": ["In every method the tetragonal cell has distorted with the cell's own period, and only 36 to 53% of the Hf and Zr that could have eight bonds keep them. That can halve its permittivity.", "In every method the monoclinic cell lies 33 to 45% of the way from the pure phase to the tetragonal phase, so its permittivity can be far from an undistorted one's."]}, "run_times": ["one phase's search with PET-MAD, and its r²SCAN+rVV10 relaxations in our DFT code, 3 runs (94 atoms): 1,302 to 2,047 s each on 4 vCPUs (AMD EPYC).", "one phase's search with PET-MAD, and its r²SCAN+rVV10 relaxations in our DFT code, 3 runs (94 atoms): 1,496 to 2,725 s each on 8 vCPUs (AMD EPYC).", "one phase's r²SCAN+rVV10 relaxations in our DFT code as a clamped film, with starts and steps from PET-MAD, 3 runs (94 atoms): 148 to 945 s each on 8 vCPUs (AMD EPYC, Intel Xeon).", "r²SCAN+rVV10 relaxations and responses to fields and strains, for 3 phases, in our DFT code (94 atoms): 5,723 s on 16 vCPUs (AMD EPYC 9755).", "the phases relaxed again in r²SCAN, in our DFT code, with steps from PET-MAD (94 atoms): 406 s on 8 vCPUs (Intel Xeon).", "r²SCAN relaxations and responses to fields and strains, for 3 phases, in our DFT code (94 atoms): 1,914 s on 16 vCPUs (AMD EPYC).", "the phases relaxed again in PBEsol, in our DFT code, with steps from PET-MAD (94 atoms): 124 s on 8 vCPUs (AMD EPYC).", "PBEsol relaxations and responses to fields and strains, for 3 phases, in our DFT code (94 atoms): 1,995 s on 16 vCPUs (AMD EPYC).", "the phases relaxed again in LDA, in our DFT code, with steps from PET-MAD (94 atoms): 318 s on 8 vCPUs (Intel Xeon).", "LDA relaxations and responses to fields and strains, for 3 phases, in our DFT code (94 atoms): 1,759 s on 16 vCPUs (Intel Xeon).", "HSE06 single points in our DFT code, with a search for lower electronic states (94 atoms): 29 s on one H100."]}